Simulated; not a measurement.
{"formula": "CaHfGe2O7", "space_group": "C2", "property": "electric field gradients and quadrupole couplings", "method": {"name": "r²SCAN", "program": "dft", "known_error": "In our tests on 74 crystals, 83 quadrupole couplings of various elements lay typically 10% from the measured ones, and within 25% four times in five, though small ones can be far off."}, "notes": ["The gradients are for atoms at rest. Vzz is the tensor's principal value of largest size. A coupling is the size of eQVzz/h, for the isotope's tabulated quadrupole moment Q (Stone, IAEA, INDC(NDS)-0833, 2021). A site's number counts its element's sites in the structure's order.", "Spin–orbit coupling is left out, which can move the gradients at and beside Hf. In our tests it moved some heavy elements' by next to nothing, and Bi's in Bi₂Se₃ by over half.", "The remaining notes are on the crystal's structure and ground state.", "The gap in r²SCAN is typically 20 to 30% too narrow, by our tests."], "values": {"sites": {"Ca": {"Vzz_1e21_V_per_m2": 5.51, "asymmetry": 0.61, "isotope": "43Ca", "quadrupole_coupling_size_MHz": 5.44, "highest_NQR_line_MHz": 1.12}, "Hf": {"Vzz_1e21_V_per_m2": -14.3, "asymmetry": 0.69, "isotope": "177Hf", "quadrupole_coupling_size_MHz": 1167, "highest_NQR_line_MHz": 237}, "Ge": {"Vzz_1e21_V_per_m2": 5.26, "asymmetry": 0.68, "isotope": "73Ge", "quadrupole_coupling_size_MHz": 24.9, "highest_NQR_line_MHz": 4.0}, "O1": {"Vzz_1e21_V_per_m2": 10.9, "asymmetry": 0.49, "Vzz_axis": "at 21° to its shortest bond (to Ge)", "isotope": "17O", "quadrupole_coupling_size_MHz": 6.74, "highest_NQR_line_MHz": 1.94}, "O2": {"Vzz_1e21_V_per_m2": 9.64, "asymmetry": 0.34, "Vzz_axis": "towards a neighbouring Ge", "isotope": "17O", "quadrupole_coupling_size_MHz": 5.96, "highest_NQR_line_MHz": 1.75}, "O3": {"Vzz_1e21_V_per_m2": 9.33, "asymmetry": 0.2, "Vzz_axis": "towards a neighbouring Ge", "isotope": "17O", "quadrupole_coupling_size_MHz": 5.78, "highest_NQR_line_MHz": 1.72}, "O4": {"Vzz_1e21_V_per_m2": 8.5, "asymmetry": 0.05, "Vzz_axis": "towards a neighbouring Ge", "isotope": "17O", "quadrupole_coupling_size_MHz": 5.26, "highest_NQR_line_MHz": 1.58}}}, "structure": {"cell": {"a": 6.995, "b": 8.765, "c": 4.871, "beta": 101.55}, "sites": [["Ca", "2a", 0, 0, 0], ["Hf", "2a", 0, 0.6055, 0], ["Ge", "4c", 0.2196, 0.2814, 0.42], ["O", "2b", 0, 0.2098, 0.5], ["O", "4c", 0.1109, 0.7907, 0.2673], ["O", "4c", 0.1874, 0.4514, 0.2303], ["O", "4c", 0.2299, 0.6336, 0.7959]], "relaxed_in": "r²SCAN", "starting_structure": "a calculated one from the Open Quantum Materials Database"}, "ground_state": {"method": "r²SCAN", "program": "dft", "energy_above_hull_meV_per_atom": 0, "magnetic_order": "none"}, "notes_on_the_results": {"notes": ["By Löwdin's projections, O1's p orbital along the axis of Vzz holds 1.51 electrons, and the two across it 1.79 each on average; O2's p orbital along the axis of Vzz holds 1.54 electrons, and the two across it 1.77 each on average; O3's p orbital along the axis of Vzz holds 1.53 electrons, and the two across it 1.77 each on average. These counts move charge from anions to cations, so they compare only between sites with like neighbours, and to about 0.03 electron. In our tests such counts followed large changes of a gradient, but not always those of about 10%."]}, "run_times": {"this_property": ["r²SCAN single point with electric field gradients (11 atoms, 288 k-points): 21 s on 4 vCPUs (AMD EPYC).", "r²SCAN single point (11 atoms, 288 k-points): 20 s on 4 vCPUs (AMD EPYC).", "Together these used 2.7 vCPU-minutes."]}}